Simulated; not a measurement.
{"formula": "Y2NiRh4As3", "space_group": "P-4m2", "property": "Bader charges", "method": {"name": "r²SCAN, with Bader's analysis of the density", "program": "our DFT code", "known_error": "In our tests on over 100 crystals, our DFT code's and VASP's mean charges of an element differed by 0.01 e in the median, and by about 0.3 e at most, in perchlorates, where our DFT code's match a calculation with all the electrons."}, "notes": ["Sites are numbered by element in the order of the structure's list, and are given only where an element's atoms differ by 0.05 e or more.", "A Bader charge is not an oxidation state: in a salt it's usually smaller, and in an alloy it also counts how the atoms share the space.", "Our own script averages the atoms' charges, and gives any maximum of the density on a bond between two like atoms of a non-metal or metalloid to those atoms.", "Electrons between the atoms, as in an electride, count as an atom's unless the density has a maximum there.", "The remaining notes are on the crystal's structure and ground state.", "r²SCAN can give a metal moments that are too large, or that the real one lacks, and can choose the wrong order."], "caution": "The crystal's structure or ground state is in some doubt; see the notes after the results.", "values": {"mean_charges_e": {"Y": 1.79, "Ni": -0.02, "Rh": -0.63, "As": -0.35}, "charges_of_unlike_sites_e": {"Rh1": -0.42, "Rh2": -0.42, "Rh3": -0.83}, "mean_basin_volumes_Å3": {"Y": 15.1, "Ni": 12.9, "Rh": 18.6, "As": 17.6}}, "structure": {"cell": {"a": 4.114, "c": 10.063}, "sites": [["Y", "2g", 0, 0.5, 0.2414], ["Ni", "1a", 0, 0, 0], ["Rh", "1c", 0.5, 0.5, 0.5], ["Rh", "1d", 0, 0, 0.5], ["Rh", "2g", 0, 0.5, 0.8735], ["As", "1b", 0.5, 0.5, 0], ["As", "2g", 0, 0.5, 0.6399]], "relaxed_in": "r²SCAN", "starting_structure": "a calculated one from the Alexandria database"}, "ground_state": {"method": "r²SCAN", "program": "our DFT code", "energy_above_hull_meV_per_atom": 53, "magnetic_order": "ferromagnetic", "kind_of_order_is_decided_in_this_method": false}, "notes_on_the_results": {"notes": ["The remaining notes are on the crystal's structure and ground state.", "The magnetic order is undecided, since the lowest states are too close to rank with confidence."]}, "run_times": {"this_property": ["Our DFT code, r²SCAN single point with Bader charges (10 atoms, 864 k-points, spin-polarised): 72 s on 16 vCPUs (AMD EPYC)."]}}